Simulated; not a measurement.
{"formula": "Hf4SnC2S", "space_group": "P-6m2", "property": "Mössbauer parameters", "of": {"nucleus": "119Sn"}, "method": {"name": "r²SCAN", "program": "dft", "known_error": "In our tests its isomer shifts missed 27 measured ones by 0.12 mm/s on average, and its splittings were typically a quarter off, and too large for tin(II)."}, "notes": ["The parameters are for atoms at rest. Velocities are for the γ ray of 23.87 keV. The splitting has the sign of eQVzz, for the excited level's tabulated quadrupole moment Q of −132 mb (Stone, IAEA, INDC(NDS)-0833, 2021).", "The isomer shift is against CaSnO₃ or SnO₂, from the density at the nucleus by a straight line that is fitted to the measured shifts of 27 sites. How well it ranks similar crystals hasn't been tested.", "Spin–orbit coupling is left out, which can move the gradients at and beside Hf and Sn. In our tests it moved some heavy elements' by next to nothing, and Bi's in Bi₂Se₃ by over half."], "values": {"sites": {"Sn": {"isomer_shift_mm_per_s": 2.02, "quadrupole_splitting_mm_per_s": 2.33, "Vzz_1e21_V_per_m2": -28.1, "asymmetry": 0, "Vzz_axis": "along c"}}}, "structure": {"cell": {"a": 3.349, "c": 13.253}, "sites": [["Hf", "2g", 0, 0, 0.3639], ["Hf", "2h", "1/3", "2/3", 0.1801], ["Sn", "1a", 0, 0, 0], ["C", "2i", "2/3", "1/3", 0.2719], ["S", "1d", "1/3", "2/3", 0.5]], "relaxed_in": "r²SCAN", "starting_structure": "a calculated one from the Open Quantum Materials Database"}, "ground_state": {"method": "r²SCAN", "program": "dft", "energy_above_hull_meV_per_atom": 0, "magnetic_order": "none"}, "notes_on_the_results": {"notes": ["By Löwdin's projections, Sn's valence shell holds 1.41 s and 2.83 p electrons, of which the p orbital along the axis of Vzz holds 1.20 electrons, and the two across it 0.82 each on average. These counts move charge from anions to cations, so they compare only between sites with like neighbours, and to about 0.03 electron. In our tests such counts followed large changes of a gradient, but not always those of about 10%. In a few test crystals an s electron was worth about +3.6 mm/s of shift, and a p electron −0.4."]}, "run_times": {"this_property": ["r²SCAN single point with electric field gradients (8 atoms, 4,032 k-points): 23 s on 16 vCPUs (AMD EPYC).", "r²SCAN single point with electric field gradients (8 atoms, 1,805 k-points): 42 s on 4 vCPUs (AMD EPYC).", "r²SCAN single point (8 atoms, 900 k-points): 42 s on 4 vCPUs (AMD EPYC).", "Together these used 12 vCPU-minutes."]}}